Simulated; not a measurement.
{"formula": "BiAl2S4", "space_group": "P4/nnc", "property": "band gap", "method": {"name": "HSE06, without phonons or spin–orbit coupling, but for the values that name the coupling", "program": "dft", "known_error": "In our tests on 56 compounds of Tl, Pb or Bi, HSE06 without spin–orbit coupling missed the measured gap by 0.5 eV on average, and was usually too wide."}, "notes": ["HSE06's band edges were sought on its k-mesh, at points where the ground state's bands lie at or near their edges, and where its own levels pointed to a narrower gap. So a place that symmetry doesn't fix is usually taken from those bands, and is only rough.", "The change that spin–orbit coupling makes to the gap is from HSE06 made self-consistent with it.", "In our tests on 16 gaps under 4 eV, HSE06 with the coupling was 0.2 eV narrower than measured on average, and it can be 1 eV narrower in an ionic crystal.", "Coordinates of k are in the reciprocal axes of the conventional cell."], "structure": {"origin_choice": 2, "cell": {"a": 7.621, "c": 11.944}, "sites": [["Bi", "4e", 0.25, 0.25, 0.1188], ["Al", "4c", 0.25, 0.75, 0.75], ["Al", "4d", 0.25, 0.75, 0], ["S", "16k", 0.0895, 0.5944, 0.6251]], "relaxed_in": "r²SCAN", "starting_structure": "a calculated one from the Materials Project"}, "values": {"band_gap_eV": 3.38, "gap_type": "indirect", "valence_top_at": "Z", "conduction_bottom_at": "near k = (0.17, 0.17, 0.17)", "least_direct_gap_eV": 3.5, "least_direct_gap_at": "near k = (0.14, 0.1, 0.35)", "band_gap_with_spin_orbit_eV": 2.37, "least_direct_gap_with_spin_orbit_eV": 2.46}, "ground_state": {"method": "r²SCAN", "program": "dft", "energy_above_hull_meV_per_atom": 0, "band_gap_eV": 2.97, "band_gap_with_spin_orbit_eV": 2.01, "magnetic_order": "none"}, "notes_on_the_results": {"notes": ["At their nearest, the two edges' k-points lie 0.26 Å⁻¹ apart."]}, "run_times": {"this_property": ["HSE06 single point with band energies (28 atoms, 18 k-points, bands at 4 k-points): 28 s on 32 vCPUs (AMD EPYC).", "HSE06 single point with band energies (28 atoms, 8 k-points, bands at 4 k-points): 56 s on 16 vCPUs (AMD EPYC).", "HSE06+SOC single point with band energies (28 atoms, 8 k-points, bands at 4 k-points): 2.5 min on 32 vCPUs (AMD EPYC).", "Together these used 1.8 vCPU-hours."]}}